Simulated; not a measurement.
{"formula": "Yb2Ru2O7", "space_group": "Fd-3m", "property": "electric field gradients and quadrupole couplings", "method": {"name": "r²SCAN", "program": "dft", "known_error": "In our tests on 74 crystals, none a known magnet or with a U, 83 quadrupole couplings lay typically 10% from the measured ones, but small ones can be far off, and in four salts with nearly degenerate d orbitals Fe's Mössbauer splittings were mostly 1.6 to 3 times too large."}, "notes": ["Spin–orbit coupling is left out, which can move the gradients at and beside Yb. In our tests it moved some heavy elements' by next to nothing, and Bi's in Bi₂Se₃ by over half.", "The gradients are those of the magnetic state, whose order, uneven filling of the orbitals or slight distortion can give a site a gradient or an asymmetry that the structure's symmetry forbids. An NQR line leaves out the hyperfine field of that order, which would split it.", "The remaining notes are on the crystal's structure and ground state.", "r²SCAN binds trivalent Yb too weakly, by about 0.6 eV for each Yb atom beyond its usual error, and divalent YbCl₂ by 0.4, in our tests against measurement. It also puts Yb's filled 4f levels too high, which narrows the gap of a compound of divalent Yb or closes it.", "The magnetic orders were compared without spin–orbit coupling, which is strong on Ru, and can change which is lowest.", "r²SCAN can give a metal moments that are too large, or that the real one lacks, and can choose the wrong order."], "caution": "Some of these results are doubtful; see the notes after them.", "structure": {"origin_choice": 2, "cell": {"a": 10.084}, "sites": [["Yb", "16c", 0, 0, 0], ["Ru", "16d", 0.5, 0.5, 0.5], ["O", "8a", 0.125, 0.125, 0.125], ["O", "48f", 0.4139, 0.125, 0.125]], "relaxed_in": "r²SCAN", "starting_structure": "a calculated one from the Materials Project"}, "values": {"sites": null}, "ground_state": {"method": "r²SCAN", "program": "dft", "energy_above_hull_meV_per_atom": 0, "magnetic_order": "antiferromagnetic", "kind_of_order_is_decided_in_this_method": false}, "notes_on_the_results": {"notes": ["The gradients are for atoms at rest. Vzz is the tensor's principal value of largest size, in 10²¹ V/m², and η its asymmetry. C_Q is the size of eQVzz/h, for ¹⁷O, which has spin 5/2 and Q = −25.6 mb (Stone, IAEA, INDC(NDS)-0833, 2021). A site's number counts its element's sites in the structure's order. None is given as a value, since a gradient at O didn't settle.", "The gradient at O1 didn't settle, since its Vzz of about −0.31 changes by 0.32 on a coarser mesh of k-points.", "At O2, Vzz = +5.75 to +6.11 along ⟨110⟩ and η = 0.42 to 0.70, so ¹⁷O has C_Q = 3.56 to 3.78 MHz and its highest NQR line at 1.04 MHz.", "By Löwdin's projections, O2's p orbital along the axis of Vzz holds 1.53 electrons, and the two across it 1.70 each on average. These counts move charge from anions to cations, so they compare only between sites with like neighbours, and to about 0.03 electron. In our tests an imbalance of under 0.2 electron followed the gradient poorly.", "Vzz at other sites: Yb −24.1, Ru −11.5. Vzz at Yb is unsure, since the f shell may be partly filled, and this calculation can't be relied on for which of its orbitals are filled.", "The structure's symmetry would allow no gradient at O1, but the magnetic order, or a distortion too slight to be shown, breaks that symmetry.", "At another element's site that isn't called unsure, a coarser mesh of k-points may change the gradient by up to a quarter, or by 0.04 × 10²¹ V/m² where it is small.", "The remaining notes are on the crystal's structure and ground state.", "The magnetic order is undecided, since the lowest states are too close to rank with confidence.", "The magnetic order is in doubt, since the runs that ranked the orders may have filled the orbitals differently.", "In its magnetic order, a distortion shifts atoms by up to 0.02 Å, which is averaged out in the structure that is given.", "With an open 4f shell on Yb, the crystal may really have a gap: in our tests r²SCAN left none in NaYbS₂, to which HSE06 gave 2.2 eV."]}, "run_times": {"this_property": ["r²SCAN single point with electric field gradients, with its SCF unconverged (22 atoms, 9×9×9 k-mesh, spin-polarised): 5.3 min on 16 vCPUs (AMD EPYC).", "r²SCAN single point with electric field gradients (22 atoms, 9×9×9 k-mesh, spin-polarised): 11 min on 32 vCPUs (AMD EPYC).", "r²SCAN single point with electric field gradients (22 atoms, 7×7×7 k-mesh, spin-polarised): 21 min on 16 vCPUs (AMD EPYC).", "r²SCAN single point (22 atoms, 7×7×7 k-mesh, spin-polarised): 25 min on 16 vCPUs (AMD EPYC).", "Together these used 19 vCPU-hours."]}}